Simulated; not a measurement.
{"formula": "CaPb(BO3)2", "space_group": "R-3", "property": "band gap", "method": {"name": "HSE06, without phonons or spin–orbit coupling, but for the values that name the coupling", "program": "dft", "known_error": "In our tests on 150 semiconductors to which it gave 1 to 4 eV, HSE06 missed the measured gap by 0.3 eV on average, and was up to about 1 eV too narrow in ionic ones."}, "notes": ["The change that spin–orbit coupling makes to the gap is from HSE06 made self-consistent with it.", "Coordinates of k are in the reciprocal axes of the conventional cell."], "structure": {"cell": {"a": 4.952, "c": 16.475}, "sites": [["Ca", "3a", 0, 0, 0], ["Pb", "3b", 0, 0, 0.5], ["B", "6c", 0, 0, 0.2418], ["O", "18f", 0.0123, 0.2838, 0.2442]], "relaxed_in": "r²SCAN", "starting_structure": "a calculated one, made by putting other elements into a structure from the Materials Project or the Crystallography Open Database and relaxing it with the learned potential PET-OMat"}, "values": {"band_gap_eV": 3.63, "gap_type": "indirect", "valence_top_at": "zone-boundary point k = (0.5, 0, 0.5)", "conduction_bottom_at": "Γ", "least_direct_gap_eV": 4.18, "least_direct_gap_at": "Γ", "band_gap_with_spin_orbit_eV": 3.65, "least_direct_gap_with_spin_orbit_eV": 4.2}, "ground_state": {"method": "r²SCAN", "program": "dft", "energy_above_hull_meV_per_atom": 0, "band_gap_eV": 2.58, "band_gap_with_spin_orbit_eV": 2.59, "magnetic_order": "none"}, "run_times": {"this_property": ["HSE06 single point with band energies, 2 runs (10 atoms): 7 s (36 k-points, bands at 1 k-point) and 16 s (81 k-points, bands at 4 k-points) on 16 vCPUs (AMD EPYC).", "HSE06+SOC single point with band energies (10 atoms, 36 k-points, bands at 1 k-point): 26 s on 16 vCPUs (Intel Xeon).", "Together these used 13 vCPU-minutes."]}}